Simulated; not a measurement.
{"formula": "BaAu2Sn2", "space_group": "P4/nmm", "property": "Mössbauer parameters", "of": {"nucleus": "197Au"}, "method": {"name": "r²SCAN", "program": "dft", "known_error": "Those of linear gold(I) were 11 to 38% too small, and those of square-planar gold(III) up to 1.9 mm/s off, most of all where the measured one is near zero."}, "notes": ["Spin–orbit coupling is left out, which can move the gradients at and beside Au and Sn. In our tests it moved some heavy elements' by next to nothing, and Bi's in Bi₂Se₃ by over half.", "The line was fitted to shifts from −1.47 to +2.45 mm/s, so one outside that range may be further off."], "caution": "Some of these results are doubtful; see the notes after them.", "structure": {"origin_choice": 2, "cell": {"a": 4.844, "c": 11.214}, "sites": [["Ba", "2c", 0.25, 0.25, 0.2421], ["Au", "2a", 0.75, 0.25, 0], ["Au", "2c", 0.25, 0.25, 0.6303], ["Sn", "2b", 0.75, 0.25, 0.5], ["Sn", "2c", 0.25, 0.25, 0.876]], "relaxed_in": "r²SCAN", "starting_structure": "a measured one from the Crystallography Open Database"}, "values": {"sites": {"Au1": {"isomer_shift_mm_per_s": null, "quadrupole_splitting_mm_per_s": -0.66, "Vzz_1e21_V_per_m2": -6.27, "asymmetry": 0, "Vzz_axis": "along c"}, "Au2": {"isomer_shift_mm_per_s": null, "quadrupole_splitting_mm_per_s": -0.26}}}, "ground_state": {"method": "r²SCAN", "program": "dft", "energy_above_hull_meV_per_atom": 0, "magnetic_order": "none"}, "notes_on_the_results": {"notes": ["The parameters are for atoms at rest. Velocities are for the γ ray of 77.3 keV. The splitting has the sign of eQVzz, for the ground level's tabulated quadrupole moment Q of +547 mb (Stone, IAEA, INDC(NDS)-0833, 2021). A site's number counts its element's sites in the structure's order.", "At Au1 the isomer shift comes out as +3.06 mm/s.", "At Au1, a coarser mesh of k-points changes the quadrupole splitting by 0.06 mm/s.", "At Au2 the isomer shift comes out as +3.44 mm/s.", "At Au2, a coarser mesh of k-points changes the quadrupole splitting by 0.07 mm/s.", "So its gradient, in 10²¹ V/m², isn't given as a value: Vzz = −2.48 along c (towards a neighbouring Sn) and η = 0.", "By Löwdin's projections in the DFT code, Au1's d orbitals hold 9.66 electrons, and dxy + dx²−y² − (dxz + dyz)/2 − dz² is 0.00, with z along the axis of Vzz; Au2's d orbitals hold 9.62 electrons, and dxy + dx²−y² − (dxz + dyz)/2 − dz² is −0.01, with z along the axis of Vzz. These counts move charge from anions to cations, so they compare only between sites with like neighbours, and to about 0.03 electron. A positive imbalance makes Vzz more positive, but uneven p orbitals, which aren't counted, often outweigh it.", "The isomer shift is against a source in Pt, from the density at the nucleus by a straight line that is fitted to the measured shifts of 12 sites. It misses those by nearly a fifth of their range, so the shift isn't given as a value.", "The remaining notes are on the crystal's structure and ground state.", "Learned potentials relaxed some other structures of this formula and put them higher, and DFT didn't calculate them, so one may still be lower."]}, "run_times": {"this_property": ["r²SCAN single point with electric field gradients (10 atoms, 1,440 k-points): 95 s on 4 vCPUs (Intel Xeon).", "r²SCAN single point with electric field gradients on a coarser k-mesh as a check (10 atoms, 726 k-points): 56 s on 4 vCPUs (Intel Xeon).", "r²SCAN single point (10 atoms, 300 k-points): 24 s on 4 vCPUs (AMD EPYC).", "Together these used 12 vCPU-minutes."]}}